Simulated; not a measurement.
{"material": "Fe₂P on 4H-SiC(0001)", "family": "contacts to silicon carbide", "design": {"semiconductor": "4H-SiC", "face": "(0001)", "contact": "Fe2P"}, "method": "Our DFT code. The contact is strained by up to 7% to fit the semiconductor's face, in up to eight orientations. For each, the learned potential PET-MAD searches where the two crystals end and how their outer atoms lie. Cells are ranked by its interface energy plus its energy for straining 1 nm of the contact. The lowest four, of those within 0.4 J/m² of the lowest, are relaxed in r²SCAN with PAW at 480 eV. Each alternates semiconductor and contact, with no vacuum and two interfaces, which are searched separately. Unless the face is polar, its barrier is the mean of the two. The electrostatic potential in the semiconductor's middle places the bulk's HSE06 band edges against r²SCAN's Fermi level, and the result is the mean over the cells. A cell's k-mesh is shifted to leave out the zone's centre and its other high-symmetry points, so that r²SCAN's narrow gap holds the Fermi level back less. VASP supplied the edges' small steps from the k-mesh to the true extrema, and the valence edge's rise by spin–orbit coupling.", "check_against_measurements": {"summary": "This method failed its comparison with measurements on such contacts. Against 8 published barriers of cleanly laid or reacted contacts on bare 6H-SiC, it was 0.39 eV off (root mean square), and 0.18 eV too high on average. Seven more, on oxygen-covered 3C-SiC, were 0.71 eV too low. Over all 15, the difference between two contacts was 0.51 eV off, which is worse than the 0.41 eV of predicting none, and had the right sign in only 12 of 23 pairs that differ by 0.2 eV or more. Most compounds, and interface energies, are unchecked. The calculated gaps are 0.11 to 0.14 eV under the measured ones in Hara's thesis (Kyoto University). So these values are this method's, and aren't known to be a real contact's.", "properties": {}}, "no_result": "1 of its 1 cells gave no result, as their electrons didn't reach self-consistency, their distances or energies were impossible, or their runs were lost.", "run_times": ["structure search with the learned potential PET-MAD, 2 runs (109 to 208 atoms): 502 to 955 s each on 16 vCPUs (AMD EPYC)."]}